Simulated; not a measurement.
{"formula": "YHfTiIr2", "space_group": "I-4m2", "property": "relaxed structure and formation energy", "method": {"name": "r²SCAN", "program": "dft", "known_error": "On alloys and other crystals with few anions or none in our tests, it missed measured formation enthalpies by 0.05 eV per atom and volumes by 1.5% on average. Its competing phases and elements may have used any of our builds. Put on one zero, their energies agreed within 0.13 meV per atom in nine of ten, but about one magnetic run in fifty ended in another state."}, "notes": ["A learned potential took the relaxation's first steps, and DFT finished it. No distortion of lower symmetry was looked for, except any that an order of spins or orbitals brings, so the crystal may be unstable against one.", "The values with spin–orbit coupling rest on a further run, with no atom moved. All the others leave it out.", "The hull is built from a list of measured and predicted phases of these elements, in the same method. Most of those were relaxed by a learned potential and then loosely by DFT, which in a few left the potential's cell as it was.", "In our tests the cohesive energies of 22 transition metals missed by 0.4 eV per atom on average, and a compound carries its elements' errors in proportion.", "The states at the Fermi level are averaged over about 0.1 eV.", "Our list of phases has no other structure of this formula, so none was compared."], "structure": {"cell": {"a": 4.333, "c": 10.893}, "sites": [["Y", "2a", 0, 0, 0], ["Hf", "2c", 0, 0.5, 0.25], ["Ti", "2d", 0, 0.5, 0.75], ["Ir", "4e", 0, 0, 0.3833]], "relaxed_in": "r²SCAN", "before_relaxation": {"source": "a calculated one from the Alexandria database", "space_group": "I-4m2", "cell": {"a": 4.344, "c": 10.959}, "sites": [["Y", "2a", 0, 0, 0], ["Hf", "2c", 0, 0.5, 0.25], ["Ti", "2d", 0, 0.5, 0.75], ["Ir", "4e", 0, 0, 0.3826]]}}, "values": {"formation_energy_eV_per_atom": -0.876, "energy_above_hull_meV_per_atom": 45, "cohesive_energy_eV_per_atom": 6.76, "band_gap_eV": 0.0, "states_at_fermi_level_per_eV_per_atom": 0.87, "unenhanced_sommerfeld_coefficient_mJ_per_K2_per_mol_of_atoms": 2.04, "density_g_per_cm3": 11.36, "volume_Å3_per_atom": 20.45, "magnetic_order": "none", "formation_energy_with_spin_orbit_eV_per_atom": -0.884, "band_gap_with_spin_orbit_eV": 0.0, "states_at_fermi_level_with_spin_orbit_per_eV_per_atom": 0.85, "dimensions_of_bonding": 3, "is_polar": false, "nearest_neighbours_Å": {"Ir–Ir": 2.54, "Hf–Ir": 2.61, "Ti–Ir": 2.61, "Y–Ir": 3.32}, "neighbours": {"Y": "8 Ir at 3.32 Å, 4 Hf at 3.48 Å and 4 Ti at 3.48 Å", "Hf": "4 Ir at 2.61 Å, 4 Ti at 3.06 Å and 4 Y at 3.48 Å [distorted cuboctahedron]", "Ti": "4 Ir at 2.61 Å, 4 Hf at 3.06 Å and 4 Y at 3.48 Å [distorted cuboctahedron]", "Ir": "1 Ir at 2.54 Å, 2 Hf at 2.61 Å, 2 Ti at 2.61 Å and 4 Y at 3.32 Å"}, "lowest_mixture_of_other_formulas": [{"formula": "YTi2Ir2", "space_group": "I4/mmm", "share_of_atoms": 0.375, "formation_energy_eV_per_atom": -0.903, "structure_is_from": "OQMD"}, {"formula": "Y2Hf2Ir3", "space_group": "R-3m", "share_of_atoms": 0.35, "formation_energy_eV_per_atom": -0.965, "structure_is_by_analogy": true}, {"formula": "Hf3Ti2Ir3", "space_group": "P6_3/mcm", "share_of_atoms": 0.2, "formation_energy_eV_per_atom": -0.902, "structure_is_by_analogy": true}, {"formula": "YHfIr", "space_group": "Pnma", "share_of_atoms": 0.075, "formation_energy_eV_per_atom": -0.851, "structure_is_by_analogy": true}], "energy_above_that_mixture_meV_per_atom": 45}, "notes_on_the_results": {"notes": ["The formation energy is relative to hcp Y (ferromagnetic in r²SCAN, unlike the real metal; the moments lower that metal by about 40 meV per Y atom), hcp Hf, ω-Ti (lower in r²SCAN than its usual form) and fcc Ir.", "No lower state came from starting with parallel or opposed spins. The first, coarse run had moments, which died in the relaxation."]}, "run_times": {"relaxation_and_ground_state": ["The learned potential PET-MAD, first guess at the structure, which DFT may not use (5 atoms): 10 s on 4 vCPUs (Intel Xeon).", "r²SCAN single point, 18 runs: from 7 s (5 atoms, 392 k-points, light settings) to 32 s (10 atoms, 200 k-points, spin-polarised, light settings) on 4 vCPUs (AMD EPYC), summing to 4.7 min.", "r²SCAN single point (10 atoms, 256 k-points, spin-polarised, light settings): 18 s on 16 vCPUs (AMD EPYC).", "r²SCAN relaxation, 2 runs (5 atoms, 400 k-points, spin-polarised, 5 steps): 28 to 32 s each on 4 vCPUs (AMD EPYC).", "r²SCAN single point with band energies (5 atoms, 512 k-points, bands at 184 k-points): 24 s on 4 vCPUs (AMD EPYC).", "r²SCAN single point with density of states (5 atoms, 243 k-points, 1,944-point k-mesh for the density of states): 16 s on 4 vCPUs (AMD EPYC).", "r²SCAN+SOC single point with density of states (5 atoms, 243 k-points, 1,944-point k-mesh for the density of states): 15 s on 16 vCPUs (AMD EPYC).", "Together these used 35 vCPU-minutes."]}}